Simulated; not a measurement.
{"formula": "Y6ZnTe5", "space_group": "C2/m", "property": "orbital make-up of the electronic states", "method": {"name": "r²SCAN+rVV10, with Löwdin's projections of the states", "program": "our DFT code", "known_error": "In our tests on 61 crystals, our DFT code and VASP agreed within 0.05 eV on a centre and 1 point on a share nine times in ten, but another choice of orbitals often changes a share by 10 to 60% of itself, and typically moves a centre by 0.1 eV, or by 0.3 for an early metal's d and 0.7 for a metal's p."}, "notes": ["Our DFT code projects the states on free atoms' orbitals, made orthogonal by Löwdin's method, and our own script averages over energy, so counts and shares are approximate.", "A shell's centre is the mean energy of the middle 80% of its filled states, over all its element's atoms, and its marks are the means around their 10% and 90% points. Its count includes its share of the bonds, so a formally empty shell has one too.", "In our tests against measurement (in arXiv:1505.05245 and arXiv:2007.11150), r²SCAN put the d states of Zn and Cd 1.6 to 3.2 eV too high.", "Energies are from the Fermi level, and states are counted down to −17 eV. A shell may have gaps between its marks, so its centre is a mean and needn't be a level. Weight in a distant band can pull a mark far out, and the centre too.", "Densities of states are of both spins, and are converged to about 5%, except beside narrow peaks and in dips. Those at the Fermi level are averaged over about 0.1 eV, so beside a steep edge they take in its tail.", "The rest of the states lies in shells that aren't named, such as most elements' outer s, or in no orbital, as between the atoms. Most metals' empty p shells aren't projected on, so their neighbours' counts and shares take in part of that weight.", "The d shell of Y is wide enough to take in part of the neighbours' states, so its weight in the filled states and at the Fermi level can be too high.", "These states are calculated without spin–orbit coupling, which would split Te 5p."], "structure": {"cell": {"a": 7.503, "b": 12.961, "c": 7.482, "beta": 109.44}, "sites": [["Y", "4i", 0.2263, 0, 0.7609], ["Y", "8j", 0.2302, 0.1539, 0.2313], ["Zn", "2a", 0, 0, 0], ["Te", "2d", 0, 0.5, 0.5], ["Te", "4g", 0, 0.3356, 0], ["Te", "4h", 0, 0.1769, 0.5]], "relaxed_in": "r²SCAN+rVV10", "starting_structure": "a calculated one from the Alexandria database"}, "values": {"filled_shells": {"Y 4d": {"electrons_per_atom": 2.2, "centre_eV": -2.79, "lower_mark_eV": null, "upper_mark_eV": -0.5}, "Zn 3d": {"electrons_per_atom": 9.9, "centre_eV": -7.08, "lower_mark_eV": -7.1, "upper_mark_eV": -7.0}, "Te 5s": {"electrons_per_atom": 1.6, "centre_eV": -12.65, "lower_mark_eV": -13.0, "upper_mark_eV": -12.3}, "Te 5p": {"electrons_per_atom": 4.6, "centre_eV": -4.3, "lower_mark_eV": -5.6, "upper_mark_eV": -3.2}}, "states_at_the_fermi_level_per_eV_per_atom": 0.36, "mean_states_per_eV_per_atom_in_ranges_from_the_fermi_level": {"−1.5 to 0 eV": 0.44, "−0.3 to 0 eV": 0.3, "0 to 0.3 eV": 0.45, "0 to 1.5 eV": 0.65}, "shares_at_the_fermi_level_percent": {"Y 4d": 82, "Te 5p": 7, "Zn 3d": 1, "the rest": 9}, "states_at_the_fermi_level_per_eV_per_atom_of_its_element": {"Y 4d": 0.6, "Zn 3d": 0.028, "Te 5s": 0.004, "Te 5p": 0.064}}, "ground_state": {"method": "r²SCAN+rVV10", "program": "our DFT code", "energy_above_hull_meV_per_atom": 0, "magnetic_order": "none"}, "notes_on_the_results": {"notes": ["Part of Y 4d lies far down, among the s bands, which pull its lower mark down to −8.0 eV, so that isn't given as a value.", "Within 1.5 eV of the Fermi level the density of states, per eV and atom and averaged over about 0.1 eV, is highest (1.12) at the upper end of that range. Unaveraged, it is under 0.002, as in a gap or a very light band, from about −2.64 to −1.34 eV."]}, "run_times": {"this_property": ["Our DFT code, r²SCAN+rVV10 single point with density of states (12 atoms, 180 k-points, 1,210-point k-mesh for the density of states): 77 s on 16 vCPUs (AMD EPYC)."]}}